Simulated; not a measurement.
{"formula": "Sb5O7I", "space_group": "P-62c", "property": "Mössbauer parameters", "of": {"nucleus": "121Sb"}, "method": {"name": "r²SCAN+rVV10", "program": "dft", "known_error": "In our tests its isomer shifts missed 16 measured ones by 0.5 mm/s on average, and its quadrupole couplings missed 83 measured ones of various elements, three of them Sb's, by 10% in the median."}, "notes": ["The parameters are for atoms at rest. Velocities are for the γ ray of 37.13 keV. The coupling is eQVzz, for the ground level's tabulated quadrupole moment Q of −543 mb (Stone, IAEA, INDC(NDS)-0833, 2021). A site's number counts its element's sites in the structure's order.", "The isomer shift is against InSb, from the density at the nucleus by a straight line that is fitted to the measured shifts of 16 sites. In our tests that line put InSb itself at +0.47 mm/s, and not at zero. How well it ranks similar crystals hasn't been tested.", "Spin–orbit coupling is left out, which can move the gradients at and beside Sb and I. In our tests it moved some heavy elements' by next to nothing, and Bi's in Bi₂Se₃ by over half.", "The remaining notes are on the crystal's structure and ground state.", "A real form can lie above another if it is made at high pressure or temperature. DFT can also misrank two forms, as r²SCAN puts rutile above anatase, and hcp Co above bcc.", "The gap in r²SCAN+rVV10 is typically 20 to 30% too narrow, by our tests.", "With spin–orbit coupling a gap in r²SCAN+rVV10 is usually too narrow, so it needn't be nearer the real one than the gap without."], "caution": "The crystal's structure or ground state is in some doubt; see the notes after the results.", "values": {"sites": {"Sb1": {"isomer_shift_mm_per_s": -3.84, "quadrupole_coupling_mm_per_s": 17.71, "Vzz_1e21_V_per_m2": -40.4, "asymmetry": 0, "Vzz_axis": "along c"}, "Sb2": {"isomer_shift_mm_per_s": -3.71, "quadrupole_coupling_mm_per_s": 17.79, "Vzz_1e21_V_per_m2": -40.6, "asymmetry": 0.54, "Vzz_axis": "at right angles to c"}}, "mean_isomer_shift_mm_per_s": -3.76}, "structure": {"cell": {"a": 6.774, "c": 12.61}, "sites": [["Sb", "4f", "1/3", "2/3", 0.5488], ["Sb", "6h", 0.0373, 0.3565, 0.25], ["O", "2c", "1/3", "2/3", 0.25], ["O", "12i", 0.058, 0.5532, 0.6392], ["I", "2a", 0, 0, 0]], "relaxed_in": "r²SCAN+rVV10", "starting_structure": "a calculated one from the Materials Project"}, "ground_state": {"method": "r²SCAN+rVV10", "program": "dft", "energy_above_hull_meV_per_atom": 11, "magnetic_order": "none"}, "notes_on_the_results": {"notes": ["By Löwdin's projections, Sb1's valence shell holds 1.71 s and 1.88 p electrons, of which the p orbital along the axis of Vzz holds 0.86 electrons, and the two across it 0.51 each on average; Sb2's valence shell holds 1.71 s and 1.90 p electrons, of which the p orbital along the axis of Vzz holds 0.85 electrons, and the two across it 0.52 each on average. These counts move charge from anions to cations, so they compare only between sites with like neighbours, and to about 0.03 electron. In our tests such counts followed large changes of a gradient, but not always those of about 10%. In a few test crystals an s electron was worth about −19 mm/s of shift, and a p electron +1.", "The remaining notes are on the crystal's structure and ground state.", "Another structure of this formula, a measured one (COD 2106366) in space group P2_1/c, lies 7 meV per atom below the crystal.", "The ground state's band edges weren't searched for again with spin–orbit coupling, so its gap with that may be too wide."]}, "run_times": {"this_property": ["r²SCAN+rVV10 single point with electric field gradients (26 atoms, 108 k-points): 11 s on 16 vCPUs (AMD EPYC).", "r²SCAN+rVV10 single point (26 atoms, 108 k-points): 34 s on 16 vCPUs (Intel Xeon).", "Together these used 12 vCPU-minutes."]}}